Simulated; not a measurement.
{"formula": "YSn2", "space_group": "Cmcm", "property": "electron–phonon coupling and superconductivity", "method": {"name": "Harmonic phonons and their coupling to the electrons by linear response in r²SCAN, without spin–orbit coupling, and then the isotropic Eliashberg equations, with an assumed μ* of 0.13, the conventional value (arXiv:cond-mat/9604124), which we take at the phonons' root mean square energy", "program": "dft", "known_error": "In our tests on 39 superconductors it gave 0.3 to 5.5 times the measured transition temperature, and typically 1.3 times, on 20 its λ was typically 1.5 times the value inferred from experiment, and a few metals that hardly superconduct, or don't, got transitions of up to 12 K."}, "notes": ["The mesh of phonons stands for a supercell 13 Å wide. The electrons' smearing of 0.4 eV, with which the phonons were calculated, can hide a weak charge-density wave. For the sums over the Fermi surface, the phonons and their coupling were interpolated onto a much denser mesh.", "Our own script gets the gap at 0 K, which is Δ and not 2Δ, from the isotropic transition by Mitrović's fit, the coherence length from that gap, and the penetration depth from λ and the plasma energy, as means over directions for a crystal without defects."], "caution": "Some of these results are doubtful; see the notes after them.", "structure": {"cell": {"a": 4.394, "b": 16.661, "c": 4.323}, "sites": [["Y", "4c", 0, 0.1009, 0.25], ["Sn", "4c", 0, 0.4396, 0.25], ["Sn", "4c", 0, 0.7486, 0.25]], "relaxed_in": "r²SCAN", "starting_structure": "a calculated one from the Materials Project"}, "values": {"electron_phonon_coupling_lambda": 0.43, "lambda_by_the_element_that_moves": {"Y": 0.12, "Sn": 0.31}, "three_lowest_branches_share_of_lambda_percent": 24, "most_strongly_coupled_share_of_the_zone_that_gives_half_of_lambda_percent": 44, "superconducting_temperature_K": 0.34, "superconducting_temperature_at_other_mu_star_K": {"0.10": 0.72, "0.16": 0.13}, "superconducting_temperature_anisotropic_K": 0.37, "superconducting_temperature_by_mcmillans_formula_K": 0.39, "superconducting_temperature_by_allen_and_dynes_formula_K": 0.4, "superconducting_gap_meV": 0.052, "london_penetration_depth_nm": 47, "coherence_length_nm": 2300, "sommerfeld_coefficient_with_phonon_enhancement_mJ_per_K2_per_mol_of_formula_units": 3.9, "states_of_both_spins_at_fermi_level_per_eV_per_atom": 0.39, "plasma_energy_eV": 5.0, "root_mean_square_fermi_speed_1e6_m_per_s": 0.81, "coupling_weighted_logarithmic_mean_phonon_energy_meV": 11, "coupling_weighted_root_mean_square_phonon_energy_meV": 13, "lambda_times_mean_square_phonon_energy_meV2": 74, "phonon_energy_below_which_half_of_lambda_lies_meV": 12, "highest_phonon_energy_meV": 23}, "ground_state": {"method": "r²SCAN", "program": "dft", "energy_above_hull_meV_per_atom": 0, "magnetic_order": "none"}, "notes_on_the_results": {"notes": ["The anisotropic transition temperature is from equations that let the gap vary over the Fermi surface, and follow the density of states away from the Fermi level. At a quarter of that temperature, the middle 90% of the states at the Fermi level have gaps of 0.044 to 0.067 meV, a spread of 41% of their mean. With a transition under 1 K, that spread is unsure, and isn't among the values.", "With an eighth of the points on the mesh for the Fermi surface, λ comes out 3% higher, and the transition within 0.1 K. The full mesh's density of states is within 3% of the converged one. The phonons' own mesh wasn't refined. The phonons were calculated directly at none of the wavevectors that would double the primitive cell, so an instability there could be missed."]}, "run_times": {"this_property": ["r²SCAN single point, 2 runs (6 atoms): 8 s (64 k-points) and 17 s (512 k-points) on 4 vCPUs (AMD EPYC).", "r²SCAN relaxation (6 atoms, 280 k-points, 2 steps): 7 s on 16 vCPUs (AMD EPYC).", "r²SCAN DFPT electron–phonon coupling with its ground state, Boltzmann resistivity and Eliashberg equations (6 atoms, 405 k-points, 15-point q-mesh, 7,680-point fine k- and q-mesh): 33 min on 60 vCPUs (AMD EPYC).", "Together these used 33 vCPU-hours."]}}